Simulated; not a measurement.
{"formula": "Ba2SrCu3F14", "space_group": "C2/c", "property": "vacancy", "of": {"defect": "Cu vacancy", "site": ["Cu", "4a", 0, 0, 0], "charge": 0}, "method": {"name": "r²SCAN supercell, relaxed in a fixed cell", "program": "dft", "known_error": "In 25 pure metals the vacancy's energy was 0.3 eV from the measured one on average and up to 1.1 eV off, and five vacancies other than O's in compounds with a gap were 0.2 to 1.1 eV too low; no alloy or metallic compound was checked, and of magnetic compounds only two oxides, whose O vacancies were 0.3 and 0.9 eV too high."}, "notes": ["It is in an antiferromagnetic supercell of 160 atoms that repeats every 10.7 Å.", "In the compound the chemical potential of Cu is at most its element's, and wherever it is lower, the vacancy costs less by as much.", "Only the neutral defect was calculated, though in a crystal with a gap a charged one may cost less.", "An element's sites are numbered in the order in which the structure lists them.", "The remaining notes are on the crystal's structure and ground state.", "r²SCAN can choose the wrong magnetic order, or give one to a crystal that really has none."], "caution": "Some of these results are doubtful; see the notes after them.", "structure": {"cell": {"a": 13.675, "b": 5.336, "c": 14.894, "beta": 92.94}, "sites": [["Ba", "8f", 0.1956, 0.4558, 0.1152], ["Sr", "4e", 0, 0.9269, 0.25], ["Cu", "4a", 0, 0, 0], ["Cu", "8f", 0.1189, 0.4815, 0.3784], ["F", "8f", 0.0118, 0.469, 0.6612], ["F", "8f", 0.067, 0.0473, 0.1108], ["F", "8f", 0.0789, 0.2961, 0.4804], ["F", "8f", 0.1121, 0.2167, 0.9476], ["F", "8f", 0.1381, 0.1935, 0.3056], ["F", "8f", 0.164, 0.317, 0.7819], ["F", "8f", 0.2468, 0.4533, 0.4286]], "relaxed_in": "r²SCAN", "starting_structure": "a guess, made by putting other elements into another crystal's structure, and relaxing or resizing it with learned potentials"}, "values": {"formation_energy_with_its_atom_put_in_its_element_eV": 5.09, "the_same_with_no_atom_moved_eV": 7.18, "element_as": "fcc Cu (space group Fm-3m)", "change_of_net_moment_muB": null}, "ground_state": {"method": "r²SCAN", "program": "dft", "energy_above_hull_meV_per_atom": 0, "magnetic_order": "antiferromagnetic"}, "notes_on_the_results": {"notes": ["Of the sites that DFT relaxed, the cheapest is Cu1.", "Relaxing moves the nearest atoms: 6 F by 0.05 to 0.76 Å outwards. The distances that shorten by 0.4 Å or more, to under 3.6 Å, are 2 Ba–F from 3.61 to 2.73 Å, 2 F–F from 3.42 to 2.77 Å and 2 F–F from 4.00 to 3.27 Å.", "It has a net moment of 1.42 μB. This cell's electrons don't divide between the spins in whole numbers, as a lone defect's would, so its moment is unsure. The crystal's gap in r²SCAN is 0.49 eV, and the vacancy leaves 2.0 holes in the valence band or near it. Electrons or holes crowd the band of so small a cell, and an estimate of that, 0.23 eV, has been taken off the energy. Even so, the vacancy's energy can lie 0.5 eV from a lone one's.", "Many real oxides, nitrides and halides trap a hole on one or two anions beside a cation's vacancy, and a functional without exact exchange tends to spread it. So such a vacancy's empty levels may lie much deeper in the gap, and nothing here shows that it is a shallow acceptor.", "A learned potential (PET-OMat) gave DFT its first guesses, and found no other low minimum by pushing the atoms around this vacancy. From the undistorted crystal, DFT reached the same energy. 12 further starting structures for DFT, on three of the sites, had a new bond between two of the vacancy's anions. Those gave no clearly lower form. Also relaxed: another Cu1, at the same energy (its largest move is F's 0.90 Å and its shortest new contact is Ba–F at 2.73 Å); Cu2, 0.46 eV higher (its largest move is F's 0.68 Å and its shortest new contact is Ba–F at 2.50 Å); another Cu2, 0.46 eV higher (its largest move is F's 0.68 Å and its shortest new contact is Ba–F at 2.50 Å).", "The remaining notes are on the crystal's structure and ground state.", "The crystal's relaxation moved far from the starting structure.", "Without a U, the gap in r²SCAN of a compound with moments on an open d shell can be several times too narrow."]}, "run_times": {"this_property": ["Choice of a supercell: 1 s on 16 vCPUs (Intel Xeon).", "The learned potential PET-OMat, relaxations of a supercell with a vacancy (159 atoms, 4 defect positions): 7.9 min on 16 vCPUs (AMD EPYC).", "r²SCAN relaxation in a fixed cell, 21 runs (8 k-points, spin-polarised): from 3.9 min (159 atoms, 5 steps) to 18 min (159 atoms, 15 steps) on 16 vCPUs, summing to 3.6 h.", "r²SCAN single point, 28 runs (spin-polarised): from 61 s (80 atoms, 16 k-points) to 6.6 min (159 atoms, 8 k-points) on 16 vCPUs (AMD EPYC), summing to 2.0 h.", "Together these used 91 vCPU-hours.", "Its runs, timed or not, include those on the perfect crystal, but not any shared ones behind its element's energy."]}}